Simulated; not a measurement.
{"formula": "KMnCl4", "space_group": "C2/c", "property": "effective masses", "method": {"name": "r²SCAN+U+rVV10 without spin–orbit coupling or phonons, as the bare bands' conductivity masses, averaged over each edge's carriers at 300 K", "program": "The DFT code and BoltzTraP2 26.3.1"}, "notes": ["A carrier's mass is the harmonic mean over directions.", "The distance to the next band is the least at one k-point, among the states within 0.1 eV of the edge.", "The moments are held in their order, which a real crystal may have lost at 300 K. Another order, even of nearly the same energy, can halve or double a heavy mass.", "Values are capped at 50 mₑ. A heavier mass is only rough, and the interpolation's noise can make it far too light.", "These masses can depend strongly on the U, and with the same U two codes differed by a quarter in one of our tests. Real carriers in such a crystal may hop as small polarons, which are left out.", "The remaining notes are on the crystal's structure and ground state.", "In our tests on five chlorides and bromides, the gap in r²SCAN with a U was up to 1.5 eV too narrow.", "r²SCAN+U+rVV10 can choose the wrong magnetic order, or give one to a crystal that really has none."], "caution": "Some of these results are doubtful; see the notes after them.", "structure": {"cell": {"a": 6.544, "b": 16.167, "c": 6.475, "beta": 89.34}, "sites": [["K", "4e", 0, 0.1766, 0.25], ["Mn", "4e", 0, 0.4424, 0.25], ["Cl", "8f", 0.2046, 0.4568, 0.597], ["Cl", "8f", 0.2271, 0.3424, 0.151]], "relaxed_in": "r²SCAN+U+rVV10 (U = 1.7 eV on Mn)", "starting_structure": "a calculated one from the Alexandria database"}, "values": {"electron_mass_mₑ": 9.7, "electron_masses_by_direction_mₑ": {"at 14° from the normal to the bc plane": 3.9, "at 14° from c": 20, "along b": "over 50"}, "electron_density_of_states_mass_mₑ": 6.7, "effective_density_of_conduction_states_at_300_K_per_cm3": 4.3e+20, "distance_to_the_next_conduction_band_of_its_spin_eV": 0.0, "hole_mass_mₑ": 11, "hole_masses_by_direction_mₑ": {"at 21° from [101]": 4.5, "at 21° from [10−1]": 17, "along b": "over 50"}, "hole_density_of_states_mass_mₑ": 10, "effective_density_of_valence_states_at_300_K_per_cm3": 8.5e+20, "distance_to_the_next_valence_band_of_its_spin_eV": 0.0}, "ground_state": {"method": "r²SCAN+U+rVV10", "program": "dft", "energy_above_hull_meV_per_atom": 52, "magnetic_order": "antiferromagnetic"}, "notes_on_the_results": {"notes": ["Electrons: 3.93 mₑ at 14° from the normal to the bc plane, 19.7 at 14° from c and 380 along b, with a harmonic mean of 9.74. Their density-of-states mass, with all bands and valleys, is 6.68 mₑ. At the edge's own wavevector, the next band of its spin lies 0.16 eV higher. Among the states within 0.1 eV of the edge, that vertical distance falls to zero.", "Holes: 4.49 mₑ at 21° from [101], 16.9 at 21° from [10−1] and 420 along b, with a harmonic mean of 10.6. Their density-of-states mass, with all bands and valleys, is 10.5 mₑ. At the edge's own wavevector, the next band of its spin lies 0.04 eV lower. Among the states within 0.1 eV of the edge, that vertical distance falls to zero.", "The gap of these bands, 1.26 eV, is well under HSE06's, 2.36, but HSE06 can overstate the gaps of such compounds, so either may be the nearer.", "The magnetic cell is twice as large as the crystal's primitive cell. That folds the bands, so the next band can be the same one, brought from another wavevector.", "The remaining notes are on the crystal's structure and ground state.", "The crystal's relaxation moved far from the starting structure."], "on_the_method": {"known_error": "We have no test on magnets or on bands as narrow as its electrons' and holes', whose masses depend strongly on the functional and the U, and whose real carriers often hop as small polarons."}}, "run_times": {"this_property": ["r²SCAN+U+rVV10 single point with band energies, 6 runs (24 atoms, 60 k-points, spin-polarised): from 22 s (bands at 1 k-point) to 97 s (bands at 194 k-points) on 16 vCPUs, summing to 6.6 min.", "BoltzTraP2, band interpolation and Boltzmann transport (24 atoms, 16 bands, 225 irreducible k-points): 5 s on 4 vCPUs (Intel Xeon).", "Together these used 1.8 vCPU-hours."]}}